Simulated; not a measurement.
{"formula": "IOF3", "space_group": "P2_12_12_1", "property": "Seebeck coefficient against doping and temperature", "of": {"carriers": "holes"}, "method": {"name": "Boltzmann equation at a constant relaxation time, on r²SCAN's bands with spin–orbit coupling and without rVV10", "program": "The DFT code and BoltzTraP2 26.3.1", "known_error": "In our only tests with gaps over 1 eV in r²SCAN, on three oxides and TiCoSb, whose gaps reach 2.2 eV, it fell short of all 14 measured coefficients, typically by a third. Our checks add no k-points between the lines that a note describes, so a value can occasionally be off by several times what they show, above all where many bands cross near an edge, as in a supercell."}, "notes": ["Each mass is that of one parabolic band with as many holes and the same conductivity or Seebeck coefficient.", "The values without an axis are for grains of all orientations side by side.", "While one sign of carrier conducts, the coefficient depends on how the relaxation time changes with energy, and not on its length. The second set of values has scattering in proportion to the density of states, which in doped crystals missed measurements by more, nearly always falling short, and sometimes had the wrong sign.", "The highest power factor is sought among the dopings of 10¹⁷ to 10²¹ per cm³ that give the coefficient the carriers' own sign, and leave the Fermi level within 0.5 eV of the gap.", "Doping only moves the Fermi level in the static crystal's bands, which is crude at 10²¹ per cm³. Phonon drag and polarons are left out, and whether the crystal can be so doped or so heated isn't calculated.", "The remaining notes are on the crystal's structure and ground state.", "The gap of a halide in r²SCAN+rVV10 is typically 25 to 35% too narrow, by our tests.", "With spin–orbit coupling a gap in r²SCAN+rVV10 is usually too narrow, so it needn't be nearer the real one than the gap without."], "caution": "The crystal's structure or ground state is in some doubt; see the notes after the results.", "structure": {"cell": {"a": 4.954, "b": 5.37, "c": 11.132}, "sites": [["I", "4a", 0.1563, 0.0667, 0.0903], ["O", "4a", 0.1854, 0.6578, 0.5315], ["F", "4a", 0.0335, 0.2813, 0.2197], ["F", "4a", 0.038, 0.0081, 0.6839], ["F", "4a", 0.1787, 0.1222, 0.4611]], "relaxed_in": "r²SCAN+rVV10", "starting_structure": "a calculated one from the Materials Project"}, "values": {"net_doping_per_cm3": [1e+18, 1e+19, 1e+20, 1e+21], "seebeck_coefficient_microvolt_per_K": {"300 K": [580, 383, 194, 64], "600 K": [676, 478, 284, 116], "900 K": [734, 535, 339, 156]}, "seebeck_coefficient_with_scattering_by_density_of_states_microvolt_per_K": {"300 K": [528, 330, 144, 17], "600 K": [612, 414, 220, 49], "900 K": [667, 469, 272, 87]}, "seebeck_coefficient_by_axis_microvolt_per_K": {"a": {"300 K": [585, 388, 198, 54], "600 K": [670, 472, 276, 97], "900 K": [724, 526, 329, 146]}, "b": {"300 K": [580, 383, 195, 63], "600 K": [677, 479, 285, 116], "900 K": [733, 535, 338, 154]}, "c": {"300 K": [575, 378, 188, 75], "600 K": [677, 479, 286, 125], "900 K": [740, 542, 346, 166]}}, "conductivity_over_relaxation_time_1e18_per_ohm_m_s": {"300 K": [0.016, 0.16, 1.5, 11], "600 K": [0.013, 0.13, 1.2, 9.7], "900 K": [0.0094, 0.094, 0.92, 7.5]}, "conductivity_over_relaxation_time_by_axis_1e18_per_ohm_m_s": {"a": {"300 K": [0.0069, 0.069, 0.68, 5.2], "600 K": [0.0056, 0.056, 0.54, 4.1], "900 K": [0.004, 0.04, 0.39, 3.1]}, "b": {"300 K": [0.03, 0.3, 2.9, 22], "600 K": [0.025, 0.24, 2.4, 19], "900 K": [0.018, 0.18, 1.8, 15]}, "c": {"300 K": [0.0098, 0.097, 0.93, 6.6], "600 K": [0.0077, 0.076, 0.74, 6.0], "900 K": [0.0058, 0.058, 0.57, 4.8]}}, "fermi_level_below_the_valence_band_top_eV": {"300 K": [-0.11, -0.05, 0.02, 0.15], "600 K": [-0.28, -0.17, -0.04, 0.12], "900 K": [-0.49, -0.31, -0.13, 0.08]}, "conductivity_mass_in_electron_masses": {"300 K": [1.8, 1.8, 1.9, 2.5], "600 K": [2.2, 2.2, 2.3, 2.9], "900 K": [3.0, 3.0, 3.1, 3.7]}, "seebeck_mass_in_electron_masses": {"300 K": [2.0, 2.0, 2.0, 2.2], "600 K": [2.1, 2.1, 2.1, 2.1], "900 K": [2.1, 2.1, 2.1, 2.1]}, "highest_power_factor_over_relaxation_time_1e10_W_per_m_K2_s": {"300 K": 6.1, "600 K": 14, "900 K": 19}, "doping_at_that_power_factor_per_cm3": {"300 K": 2e+20, "600 K": 5e+20, "900 K": 8e+20}, "seebeck_coefficient_at_that_power_factor_microvolt_per_K": {"300 K": 145, "600 K": 158, "900 K": 175}, "gap_of_these_bands_eV": 3.66}, "ground_state": {"method": "r²SCAN+rVV10", "program": "dft", "energy_above_hull_meV_per_atom": 6, "magnetic_order": "none"}, "notes_on_the_results": {"notes": ["The bands have a gap of 3.66 eV, against a gap of 3.98 eV without spin–orbit coupling.", "Within 0.3 eV of their top, the valence bands have maxima at Γ (one valley), at the zone-boundary point k = (0, 0, 0.5) (one valley, 0.11 eV lower) and at the zone-boundary point k = (0.5, 0, 0) (one valley, 0.24 eV lower). Here k is in the reciprocal axes of the conventional cell. Valleys with a barrier of under 15 meV between them count as one. Where two bands cross, the interpolation can make the crossing look like a valley.", "The sums count the calculated bands' states within 1.2 eV of the band edges, with BoltzTraP2's limit on the Fermi function's argument (fd._FD_XMAX) set to 60. For the second set, our script finds the mean squared velocity at each energy in bins of 0.005 meV, on up to eight randomly shifted k-meshes.", "BoltzTraP2 interpolated the bands from 285 k-points that symmetry leaves distinct, and misses further points near the edges by about 1 meV. The crystal's lattice planes lie up to 11.1 Å apart, so each k-point near a band edge was put on a line of 12 across the zone, at right angles to those planes. As a check, the sums were repeated with lines of half as many, and with a Fourier series that is smoother from one line to the next, each time with other random shifts. That changes the given tables of Seebeck coefficients and conductivities by 5% or less, with a coefficient's size taken as at least 86 μV/K and at most 500.", "The remaining notes are on the crystal's structure and ground state.", "Learned potentials relaxed some other structures of this formula and put them higher, and DFT didn't calculate them, so one may still be lower."]}, "run_times": {"this_property": ["r²SCAN single point, 2 runs (20 atoms): 19 s (32 k-points) and 32 s (144 k-points) on 4 vCPUs (AMD EPYC).", "r²SCAN single point with band energies (20 atoms, 32 k-points, bands at 73 k-points): 17 s on 16 vCPUs (AMD EPYC).", "r²SCAN single point with band energies (20 atoms, 32 k-points, bands at 12 k-points): 24 s on 4 vCPUs (AMD EPYC).", "r²SCAN+SOC single point with band energies, 3 runs (20 atoms, 32 k-points): from 18 s (bands at 36 k-points) to 79 s (bands at 94 k-points) on 16 vCPUs, summing to 2.0 min.", "r²SCAN+SOC single point with band energies (20 atoms, 32 k-points, bands at 182 k-points): 5.2 min on 16 vCPUs (Intel Xeon).", "BoltzTraP2, band interpolation and Boltzmann transport, 3 runs (20 atoms, 22 bands): from 30 s (165 irreducible k-points) to 33 s (285 irreducible k-points) on 4 vCPUs (Intel Xeon), summing to 93 s.", "BoltzTraP2, band interpolation and search for valleys (20 atoms, 22 bands, 109 irreducible k-points): 2 s on 4 vCPUs (AMD EPYC).", "Together these used 2.2 vCPU-hours."]}}